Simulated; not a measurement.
{"formula": "Li2ZnSiSe4", "space_group": "I-4", "property": "spin–orbit splittings at the band edges", "method": {"name": "r²SCAN with spin–orbit coupling", "program": "dft", "known_error": "In our tests on 11 semiconductors with no atom heavier than tellurium, r²SCAN's split-off energies were typically 5% under the measured ones (in Carrier and Wei, arXiv:cond-mat/0403409), while its gaps are usually too narrow, and its spin splittings have had only one test against measurement (Sakano et al., arXiv:1205.3005)."}, "notes": ["The bands, and so the gap, were made self-consistent with spin–orbit coupling, with no atom moved.", "The remaining notes are on the crystal's structure and ground state.", "The gap in r²SCAN is typically 20 to 30% too narrow, by our tests."], "structure": {"cell": {"a": 5.859, "c": 10.593}, "sites": [["Li", "2a", 0, 0, 0], ["Li", "2c", 0, 0.5, 0.25], ["Zn", "2b", 0, 0, 0.5], ["Si", "2d", 0, 0.5, 0.75], ["Se", "8g", 0.2227, 0.2679, 0.6285]], "relaxed_in": "r²SCAN", "starting_structure": "a calculated one, made by putting other elements into a structure from the Materials Project or the Crystallography Open Database and relaxing it with the learned potential PET-OMat"}, "values": {"r²SCAN_gap_without_the_coupling_eV": 3.27, "r²SCAN_gap_with_the_coupling_eV": 3.19, "valence_top_at": "Γ", "conduction_bottom_at": "Γ", "valence_split_off_energy_eV": 0.37, "valence_spin_splitting_meV": 0, "valence_spin_splitting_coefficient_α_eV_Å": 0.09, "conduction_spin_splitting_meV": 0, "conduction_spin_splitting_coefficient_α_eV_Å": "under 0.05"}, "ground_state": {"method": "r²SCAN", "program": "dft", "energy_above_hull_meV_per_atom": 0, "magnetic_order": "none"}, "notes_on_the_results": {"notes": ["Without the coupling, the valence edge at Γ has three levels within 155 meV. With it, the second pair of levels there lies 120 meV lower than the first, and the third 451 meV lower. That fits one threefold level which the crystal field has split, with a split-off energy of 373 meV, though the levels' orbitals weren't examined.", "Without the coupling, the conduction edge isn't a threefold level that lies clear of the other bands, so it gets no split-off energy.", "Spins at the valence edge: the band's two branches lie within 1 meV of each other. Near Γ they part by 2αk, with a linear coefficient α of 0.09 eV Å across [0 0 1] and next to nothing along it. The spins turn the opposite way to k as k goes round the point, in Dresselhaus's pattern. Their component along any one axis makes up at most 50% of their squared length, with each direction of k weighted by its splitting squared. Rashba's pattern makes up 0% of the spins' squared length, with the same weights.", "Spins at the conduction edge: the band's two branches lie within 1 meV of each other. Near Γ they have no splitting that is linear in k, or one with a coefficient under 0.05 eV Å. The fit gives about 0.005, which is too small to be resolved here."]}, "run_times": {"this_property": ["r²SCAN+SOC single point with band energies (8 atoms, 4×4×4 k-mesh, with a search for the band edges over many further k-points): 14 s on 16 vCPUs (AMD EPYC)."]}}